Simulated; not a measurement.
{"formula": "LiBaCeSe3", "space_group": "Cmcm", "property": "effective masses", "method": {"name": "r²SCAN+rVV10 without spin–orbit coupling or phonons, as the bare bands' conductivity masses, averaged over each edge's carriers at 300 K", "program": "The DFT code and BoltzTraP2 26.3.1", "known_error": "We have no test on magnets or on bands as narrow as its holes', whose masses depend strongly on the functional, and whose real carriers often hop as small polarons."}, "notes": ["A carrier's mass is the harmonic mean over directions.", "The distance to the next band is the least at one k-point, among the states within 0.1 eV of the edge.", "The moments are held in their order, which a real crystal may have lost at 300 K. Another order, even of nearly the same energy, can halve or double a heavy mass.", "Values are capped at 50 mₑ. A heavier mass is only rough, and the interpolation's noise can make it far too light.", "Coordinates of k are in the reciprocal axes of the conventional cell.", "The remaining notes are on the crystal's structure and ground state.", "r²SCAN leaves the 4f electron of trivalent Ce at the Fermi level, which can make an insulator a metal. A partly filled 4f shell has several states in r²SCAN, and a calculation can end in one that is up to 0.1 eV per atom above the lowest.", "Beside the open 4f shell of trivalent Ce, Eu or Yb, the gap in r²SCAN+rVV10 usually opens at the 4f levels, and was 4 to 8 times too narrow in our tests on five oxides.", "r²SCAN+rVV10 can choose the wrong magnetic order, or give one to a crystal that really has none."], "caution": "Some of these results are doubtful; see the notes after them.", "values": {"electron_mass_mₑ": 0.59, "electron_masses_by_direction_mₑ": {"along a": 0.44, "along b": 0.59, "along c": 0.92}, "electron_density_of_states_mass_mₑ": 0.6, "effective_density_of_conduction_states_at_300_K_per_cm3": 1.2e+19, "conduction_bottom_at": "zone-boundary point k = (0, 1, 0)", "distance_to_the_next_conduction_band_of_its_spin_eV": 0.38, "hole_mass_mₑ": "over 50", "hole_masses_by_direction_mₑ": {"along a": 28, "along b": "over 50", "along c": "over 50"}, "hole_density_of_states_mass_mₑ": 22, "effective_density_of_valence_states_at_300_K_per_cm3": 2.5e+21, "valence_top_at": "zone-boundary point k = (0.5, 0.5, 0)", "distance_to_the_next_valence_band_of_its_spin_eV": 1.49}, "structure": {"cell": {"a": 4.349, "b": 13.936, "c": 11.073}, "sites": [["Li", "4c", 0, 0.4715, 0.25], ["Ba", "4c", 0, 0.7472, 0.25], ["Ce", "4a", 0, 0, 0], ["Se", "4c", 0, 0.0716, 0.25], ["Se", "8f", 0, 0.3636, 0.067]], "relaxed_in": "r²SCAN+rVV10", "starting_structure": "a calculated one from the Open Quantum Materials Database"}, "ground_state": {"method": "r²SCAN+rVV10", "program": "dft", "energy_above_hull_meV_per_atom": 0, "magnetic_order": "antiferromagnetic", "kind_of_order_is_decided_in_this_method": false}, "notes_on_the_results": {"notes": ["Holes, whose edge lies at the zone-boundary point k = (0.5, 0.5, 0): 27.8 mₑ along a, 910 along b and 12000 along c, with a harmonic mean of 81. Their density-of-states mass, with all bands and valleys, is 21.8 mₑ. At the edge's own wavevector, the next band of its spin lies 1.92 eV lower. Among the states within 0.1 eV of the edge, that vertical distance falls to about 1.49 eV.", "HSE06 puts the valence top at Γ, so the holes' masses may differ from these.", "The gap of these bands, 0.57 eV, is well under HSE06's, 2.47, so their edges may be other states than the real ones, or have other shapes.", "The conduction band may be cerium's 4f, which r²SCAN misplaces.", "The remaining notes are on the crystal's structure and ground state.", "The magnetic order is undecided, since the lowest states are too close to rank with confidence.", "The gap depends on the order: in r²SCAN+rVV10 and on the same k-points, another state, with a net moment of 1.0 μB per formula unit, has a gap that is 0.06 eV narrower."]}, "run_times": {"this_property": ["r²SCAN+rVV10 single point with band energies, 7 runs (12 atoms, 108 k-points, spin-polarised): from 38 s (bands at 1 k-point) to 4.2 min (bands at 320 k-points) on 16 vCPUs, summing to 12 min.", "BoltzTraP2, band interpolation and Boltzmann transport (12 atoms, 8 bands, 295 irreducible k-points): 17 s on 4 vCPUs (AMD EPYC).", "Together these used 3.3 vCPU-hours."]}}